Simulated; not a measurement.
{"material": "Cmcm BaCu₄S₃(010) on P-6m2 InSe(0001)", "family": "junctions of semiconductors and insulators", "design": {"substrate": "InSe P-6m2", "film": "BaCu4S3", "fit": 1}, "method": "One abrupt interface between two stoichiometric slabs in vacuum, at 0 K, with the film strained to the substrate. Indices are on the axes of each space group's standard setting. Each crystal was relaxed beforehand in r²SCAN+rVV10 in VASP. The learned potential PET-MAD ranked its faces and endings, and with D3 chose the arrangement, and but for magnetic metals and some other magnets set the film's thinning and inner displacements and each slab's far face, which DFT holds as they are. r²SCAN+rVV10 in our DFT code (PAW, 480 eV, dipole correction) relaxed up to 6 Å on each side of the interface, and the same atoms of each slab alone, for up to three pairs of endings. The values are those of the pair with the highest work of separation less the cost of its two cuts, which is the potential's less what the bare slabs gain in DFT. Band edges are those of the unstrained bulk crystals in HSE06, plus any spin–orbit shift from r²SCAN in VASP, lined up by the atoms' potentials in each slab's middle, and followed to the interface along any field there.", "check_against_measurements": {"summary": "The valence offsets were compared with published measurements on 103 pairs, whatever face was measured, and the conduction offsets on 40, many of them derived from measured gaps. They were 0.91 and 0.93 eV off (root mean square). Half of the valence offsets were within 0.38 eV, but 19 missed by over 1 eV, and the worst by 3.9 eV. Sorted afterwards, those with a face that is said to be made neutral by a partly filled plane, or with a warning of a field, did no better than predicting no change, and those with a gap of over 6 eV were about 1.2 eV off. The work and the dipole are unchecked. About a fifth of the library was added after this comparison: most of its magnets, ordered alloys and semimetals, every crystal of over 24 atoms, and those with Pr, Nd or a noble gas.", "properties": {"valence offset": {"bar": "missed, with a mean error in a change of 0.92 eV, against a bar of 0.35 and 1.76 for predicting no change", "least_change_taken_as_resolved": "0.95 eV"}, "conduction offset": {"bar": "missed, with a mean error in a change of 0.70 eV, against a bar of 0.35 and 1.42 for predicting no change", "least_change_taken_as_resolved": "0.95 eV"}}}, "known_limit": "Our DFT code often warns that a k-mesh, which is shifted off Γ, lacks the crystal's symmetry. For 107 bulk crystals with that warning, the HSE06 gaps were within 0.1 eV of VASP's. Its effect on the slabs is untested.", "warnings": ["Nothing tests how far the two crystals would react in time, or whether this interface could be grown. Other faces, endings or oxygen contents can give very different values."], "caution": "Some of these results are doubtful; see the notes after them.", "substrate": {"formula": "InSe", "space_group": "P-6m2", "lattice_lengths_A": [4.026, 4.026, 16.891], "face": "(0001)", "cells_in_the_ending": 1, "outer_planes_before_relaxing": "Se, In at 1.3 Å", "on_the_relaxed_bare_face": "each element's outermost atom lies at a depth of 0.0 Å for Se and 1.3 Å for In", "hse06_gap_eV": 1.1, "r2scan_rvv10_gap_without_spin_orbit_coupling_eV": 0.79, "spin_orbit_coupling_included": true, "bare_ionisation_energy_eV": 5.66, "bare_electron_affinity_eV": 4.56}, "film": {"formula": "BaCu4S3", "space_group": "Cmcm", "lattice_lengths_A": [3.927, 14.27, 10.082], "face": "(010)", "cells_in_the_ending": 1, "outer_planes_before_relaxing": "Ba, S₂ at 1.5 Å, Cu₂ at 2.3 Å, S at 2.8 Å (the cut goes through a plane of Ba₂, and leaves it partly filled, with Ba)", "on_the_relaxed_bare_face": "each element's outermost atom lies at a depth of 0.0 Å for Ba, 0.4 Å for S and 1.0 Å for Cu", "note": "The lattice lengths are the unstrained crystal's, and the bare levels the strained film's.", "hse06_gap_eV": 0.87, "r2scan_rvv10_gap_without_spin_orbit_coupling_eV": 0.17, "spin_orbit_coupling_included": true, "bare_ionisation_energy_eV": 3.47, "bare_electron_affinity_eV": 2.6}, "fit": "2 cells of BaCu₄S₃(010) on 6 of InSe(0001), with [100] along [11-20], in 84.2 Å² and 224 atoms; the film is strained by +3.8% and +2.5% in the plane and −4.7% along its normal", "values": {"valence_offset_eV": 0.89, "conduction_offset_eV": 0.65, "work_of_separation_J_per_m2": 0.35, "shortest_distance_across_A": 3.4, "interface_dipole_eV": -1.31, "alignment": "staggered (type II), with the lower conduction edge in InSe and the higher valence edge in BaCu₄S₃"}, "standard_errors": {"valence_offset_eV": 0.2, "conduction_offset_eV": 0.2, "interface_dipole_eV": 0.2}, "definitions": {"valence_offset_eV": "The film's valence edge less the substrate's.", "conduction_offset_eV": "The film's conduction edge less the substrate's.", "work_of_separation_J_per_m2": "The energy to part the interface into two relaxed slabs, with the film still strained.", "shortest_distance_across_A": "The shortest distance between an atom of the substrate and one of the film.", "interface_dipole_eV": "How far joining raises the film's levels against the substrate's, from where a common vacuum level puts them.", "standard_errors": "Rough allowances for tied endings, a field in a slab, charge in r²SCAN's bands or a semimetal's gap on the k-mesh. They aren't statistical, and leave out the method's own error."}, "search": ["the learned potential PET-MAD, with D3's dispersion, relaxed 32 placings, and has a work of separation of 0.48 J/m² for this one", "InSe ends, before relaxing and in one cell of its face, in Se, In at 1.3 Å", "BaCu₄S₃ ends, before relaxing and in one cell of its face, in Ba, S₂ at 1.5 Å, Cu₂ at 2.3 Å, S at 2.8 Å (the cut goes through a plane of Ba₂, and leaves it partly filled, with Ba)"], "other_endings": [], "bonding": "shortest distance across 3.40 Å (Ba–Se, the film's atom first); contacts within 1.17 times their covalent radii and 0.7 Å of both atoms' shortest: Ba–Se 4.7 per nm² at 3.40–3.92 Å", "structure": {"cell_A": [[4.026, 0.0, 0.0], [0.0, 20.92, 0.0], [0.0, 0.0, 72.0]], "symbols": "Se In In Se Se In In Se Se In In Se Se In In Se Se In In Se Se In In Se Se In In Se Se In In Se Se In In Se Se In In Se Se In In Se Se In In Se Se In In Se Se In In Se Se In In Se Se In In Se Se In In Se Se In In Se Se In In Se Se In In Se Se In In Se Se In In Se Se In In Se Se In In Se Ba S S Cu Cu S Cu Cu Cu Cu S Cu Cu S S Ba Ba S S Cu Cu S Cu Cu Cu Cu S Cu Cu S S Ba Ba S S Cu Cu S Cu Cu Cu Cu S Cu Cu S S Ba Ba S S Cu Cu S Cu Cu Cu Cu S Cu Cu S S Ba Ba S S Cu Cu S Cu Cu Cu Cu S Cu Cu S S Ba Ba S S Cu Cu S Cu Cu Cu Cu S Cu Cu S S Ba Ba S S Cu Cu S Cu Cu Cu Cu S Cu Cu S S Ba Ba S S Cu Cu S Cu Cu Cu Cu S Cu Cu S S Ba", "substrate_atoms": 96, "positions_from_the_learned_potential_A": [[0.0, 0.01, 6.52], [0.0, 2.33, 7.8], [0.0, 2.32, 10.58], [0.0, 0.0, 11.85], [2.01, 1.16, 14.97], [0.0, 0.0, 16.24], [0.0, 0.0, 19.03], [2.01, 1.16, 20.3], [0.0, 0.0, 23.42], [0.0, 2.32, 24.69], [0.0, 2.32, 27.48], [0.0, 0.0, 28.74], [2.01, 1.16, 31.86], [4.01, 0.02, 33.1], [0.01, 0.01, 35.85], [2.02, 1.08, 37.24], [2.02, 3.49, 6.52], [2.02, 5.82, 7.8], [2.01, 5.81, 10.58], [2.01, 3.49, 11.85], [0.0, 4.65, 14.97], [2.01, 3.49, 16.24], [2.01, 3.49, 19.03], [0.0, 4.65, 20.3], [2.01, 3.49, 23.42], [2.01, 5.81, 24.69], [2.01, 5.81, 27.48], [2.01, 3.49, 28.74], [0.0, 4.65, 31.86], [2.03, 3.49, 33.17], [2.01, 3.5, 36.01], [0.01, 4.62, 37.37], [0.0, 6.98, 6.52], [0.0, 9.3, 7.8], [0.0, 9.3, 10.58], [0.0, 6.97, 11.85], [2.01, 8.14, 14.97], [0.0, 6.97, 16.24], [0.0, 6.97, 19.03], [2.01, 8.14, 20.3], [0.0, 6.97, 23.42], [0.0, 9.3, 24.69], [0.0, 9.3, 27.48], [0.0, 6.97, 28.74], [2.01, 8.14, 31.86], [4.02, 6.98, 33.12], [0.01, 6.89, 35.93], [2.03, 8.18, 37.18], [2.02, 10.47, 6.52], [2.02, 12.79, 7.8], [2.01, 12.78, 10.58], [2.01, 10.46, 11.85], [0.0, 11.62, 14.97], [2.01, 10.46, 16.24], [2.01, 10.46, 19.03], [0.0, 11.62, 20.3], [2.01, 10.46, 23.42], [2.01, 12.78, 24.69], [2.01, 12.78, 27.48], [2.01, 10.46, 28.74], [0.0, 11.62, 31.86], [2.01, 10.48, 33.08], [2.03, 10.5, 35.84], [0.04, 11.6, 37.18], [0.0, 13.95, 6.52], [0.0, 16.28, 7.8], [0.0, 16.27, 10.58], [0.0, 13.95, 11.85], [2.01, 15.11, 14.97], [0.0, 13.95, 16.24], [0.0, 13.95, 19.03], [2.01, 15.11, 20.3], [0.0, 13.95, 23.42], [0.0, 16.27, 24.69], [0.0, 16.27, 27.48], [0.0, 13.95, 28.74], [2.01, 15.11, 31.86], [0.02, 13.96, 33.16], [0.05, 14.01, 36.0], [2.05, 15.09, 37.36], [2.02, 17.44, 6.52], [2.02, 19.76, 7.8], [2.01, 19.76, 10.58], [2.01, 17.43, 11.85], [0.0, 18.6, 14.97], [2.01, 17.43, 16.24], [2.01, 17.43, 19.03], [0.0, 18.6, 20.3], [2.01, 17.43, 23.42], [2.01, 19.76, 24.69], [2.01, 19.76, 27.48], [2.01, 17.43, 28.74], [0.0, 18.6, 31.86], [2.02, 17.43, 33.11], [2.05, 17.33, 35.92], [0.03, 18.59, 37.13], [2.32, 14.84, 65.48], [0.31, 12.58, 65.09], [0.31, 17.09, 65.09], [2.32, 1.21, 64.48], [2.32, 18.0, 64.47], [2.32, 20.07, 63.53], [0.32, 16.16, 63.0], [0.32, 13.52, 63.01], [0.3, 18.81, 63.12], [0.3, 0.41, 63.12], [2.32, 14.84, 62.28], [2.33, 12.5, 61.75], [2.33, 17.17, 61.74], [0.32, 1.26, 61.03], [0.32, 17.96, 61.03], [0.32, 14.84, 59.57], [2.33, 20.07, 59.73], [2.33, 12.73, 58.26], [2.33, 16.94, 58.26], [0.32, 1.45, 57.57], [0.32, 17.76, 57.56], [0.32, 20.07, 57.09], [2.34, 16.08, 56.19], [2.33, 13.59, 56.19], [2.33, 18.82, 56.3], [2.34, 0.39, 56.3], [0.32, 14.84, 55.4], [0.32, 12.53, 54.93], [0.32, 17.14, 54.93], [2.33, 1.26, 54.23], [2.33, 17.96, 54.23], [2.33, 14.84, 52.77], [0.32, 20.07, 52.92], [0.32, 12.73, 51.46], [0.32, 16.94, 51.46], [2.33, 1.45, 50.76], [2.33, 17.76, 50.76], [2.33, 20.07, 50.29], [0.32, 16.08, 49.39], [0.31, 13.59, 49.38], [0.31, 18.82, 49.5], [0.32, 0.39, 49.5], [2.33, 14.84, 48.6], [2.33, 12.53, 48.13], [2.33, 17.14, 48.12], [0.32, 1.26, 47.43], [0.32, 17.96, 47.42], [0.32, 14.84, 45.96], [2.33, 20.07, 46.12], [2.33, 12.73, 44.66], [2.33, 16.94, 44.66], [0.31, 1.44, 44.03], [0.33, 17.7, 43.91], [0.29, 20.06, 43.45], [2.23, 16.09, 42.55], [2.25, 13.58, 42.56], [2.38, 18.74, 42.69], [2.26, 0.41, 42.76], [0.24, 14.84, 42.1], [0.28, 12.74, 41.2], [0.25, 16.95, 41.21], [2.31, 1.44, 40.74], [2.27, 17.85, 40.61], [0.29, 20.15, 40.05], [2.32, 4.38, 65.48], [0.31, 2.12, 65.09], [0.31, 6.64, 65.09], [2.32, 11.67, 64.48], [2.32, 7.54, 64.47], [2.32, 9.61, 63.53], [0.32, 5.7, 63.0], [0.32, 3.06, 63.01], [0.3, 8.35, 63.12], [0.3, 10.87, 63.12], [2.32, 4.38, 62.28], [2.33, 2.04, 61.75], [2.33, 6.71, 61.74], [0.32, 11.71, 61.03], [0.32, 7.5, 61.03], [0.32, 4.38, 59.57], [2.33, 9.61, 59.73], [2.33, 2.27, 58.26], [2.33, 6.48, 58.26], [0.32, 11.91, 57.57], [0.32, 7.3, 57.56], [0.32, 9.61, 57.09], [2.34, 5.62, 56.19], [2.33, 3.13, 56.19], [2.33, 8.36, 56.3], [2.34, 10.85, 56.3], [0.32, 4.38, 55.4], [0.32, 2.07, 54.93], [0.32, 6.68, 54.93], [2.33, 11.71, 54.23], [2.33, 7.5, 54.23], [2.33, 4.38, 52.77], [0.32, 9.61, 52.92], [0.32, 2.27, 51.46], [0.32, 6.48, 51.46], [2.33, 11.91, 50.76], [2.33, 7.3, 50.76], [2.33, 9.61, 50.29], [0.32, 5.62, 49.39], [0.31, 3.13, 49.38], [0.31, 8.36, 49.5], [0.32, 10.85, 49.5], [2.33, 4.38, 48.6], [2.33, 2.07, 48.13], [2.33, 6.68, 48.12], [0.32, 11.71, 47.43], [0.32, 7.5, 47.42], [0.32, 4.38, 45.96], [2.33, 9.61, 46.12], [2.33, 2.27, 44.66], [2.33, 6.48, 44.66], [0.32, 11.97, 43.91], [0.29, 7.26, 43.93], [0.33, 9.61, 43.43], [2.33, 5.75, 42.52], [2.3, 3.18, 42.58], [2.23, 8.34, 42.67], [2.33, 10.88, 42.7], [0.31, 4.41, 42.21], [0.29, 2.36, 41.24], [0.33, 6.44, 41.19], [2.3, 11.83, 40.64], [2.34, 7.34, 40.65], [0.3, 9.6, 39.94]], "relaxed_positions_A": [[0.0, 0.01, 6.52], [0.0, 2.33, 7.8], [0.0, 2.32, 10.58], [0.0, 0.0, 11.85], [2.01, 1.16, 14.97], [0.0, 0.0, 16.24], [0.0, 0.0, 19.03], [2.01, 1.16, 20.3], [0.0, 0.0, 23.42], [0.0, 2.32, 24.69], [0.0, 2.32, 27.48], [0.0, 0.0, 28.74], [2.01, 1.16, 31.86], [4.02, 0.0, 33.09], [-0.01, -0.0, 35.84], [2.0, 1.1, 37.17], [2.02, 3.49, 6.52], [2.02, 5.82, 7.8], [2.01, 5.81, 10.58], [2.01, 3.49, 11.85], [0.0, 4.65, 14.97], [2.01, 3.49, 16.24], [2.01, 3.49, 19.03], [0.0, 4.65, 20.3], [2.01, 3.49, 23.42], [2.01, 5.81, 24.69], [2.01, 5.81, 27.48], [2.01, 3.49, 28.74], [0.0, 4.65, 31.86], [2.01, 3.5, 33.16], [2.01, 3.51, 35.98], [-0.0, 4.64, 37.3], [0.0, 6.98, 6.52], [0.0, 9.3, 7.8], [0.0, 9.3, 10.58], [0.0, 6.97, 11.85], [2.01, 8.14, 14.97], [0.0, 6.97, 16.24], [0.0, 6.97, 19.03], [2.01, 8.14, 20.3], [0.0, 6.97, 23.42], [0.0, 9.3, 24.69], [0.0, 9.3, 27.48], [0.0, 6.97, 28.74], [2.01, 8.14, 31.86], [4.03, 6.97, 33.13], [0.01, 6.92, 35.94], [2.03, 8.18, 37.16], [2.02, 10.47, 6.52], [2.02, 12.79, 7.8], [2.01, 12.78, 10.58], [2.01, 10.46, 11.85], [0.0, 11.62, 14.97], [2.01, 10.46, 16.24], [2.01, 10.46, 19.03], [0.0, 11.62, 20.3], [2.01, 10.46, 23.42], [2.01, 12.78, 24.69], [2.01, 12.78, 27.48], [2.01, 10.46, 28.74], [0.0, 11.62, 31.86], [2.01, 10.46, 33.09], [2.03, 10.49, 35.85], [0.02, 11.61, 37.16], [0.0, 13.95, 6.52], [0.0, 16.28, 7.8], [0.0, 16.27, 10.58], [0.0, 13.95, 11.85], [2.01, 15.11, 14.97], [0.0, 13.95, 16.24], [0.0, 13.95, 19.03], [2.01, 15.11, 20.3], [0.0, 13.95, 23.42], [0.0, 16.27, 24.69], [0.0, 16.27, 27.48], [0.0, 13.95, 28.74], [2.01, 15.11, 31.86], [0.0, 13.95, 33.15], [0.01, 14.0, 35.96], [2.03, 15.1, 37.3], [2.02, 17.44, 6.52], [2.02, 19.76, 7.8], [2.01, 19.76, 10.58], [2.01, 17.43, 11.85], [0.0, 18.6, 14.97], [2.01, 17.43, 16.24], [2.01, 17.43, 19.03], [0.0, 18.6, 20.3], [2.01, 17.43, 23.42], [2.01, 19.76, 24.69], [2.01, 19.76, 27.48], [2.01, 17.43, 28.74], [0.0, 18.6, 31.86], [2.01, 17.42, 33.13], [2.02, 17.35, 35.92], [0.01, 18.59, 37.12], [2.31, 14.84, 65.48], [0.29, 12.59, 65.09], [0.29, 17.1, 65.09], [2.3, 1.22, 64.47], [2.3, 18.0, 64.47], [2.3, 20.07, 63.53], [0.31, 16.17, 63.0], [0.3, 13.52, 63.0], [0.29, 18.82, 63.12], [0.29, 0.41, 63.12], [2.31, 14.84, 62.28], [2.32, 12.5, 61.75], [2.31, 17.18, 61.74], [0.3, 1.26, 61.03], [0.3, 17.96, 61.03], [0.3, 14.84, 59.57], [2.31, 20.07, 59.73], [2.32, 12.74, 58.26], [2.31, 16.95, 58.26], [0.3, 1.46, 57.56], [0.3, 17.76, 57.56], [0.3, 20.07, 57.09], [2.32, 16.09, 56.19], [2.31, 13.59, 56.19], [2.31, 18.82, 56.3], [2.32, 0.4, 56.3], [0.3, 14.84, 55.4], [0.3, 12.54, 54.93], [0.3, 17.15, 54.92], [2.32, 1.26, 54.23], [2.31, 17.96, 54.22], [2.32, 14.84, 52.76], [0.3, 20.07, 52.92], [0.3, 12.74, 51.46], [0.3, 16.95, 51.46], [2.32, 1.46, 50.76], [2.31, 17.76, 50.76], [2.31, 20.07, 50.29], [0.31, 16.09, 49.39], [0.3, 13.59, 49.38], [0.3, 18.82, 49.5], [0.31, 0.4, 49.5], [2.31, 14.84, 48.59], [2.32, 12.54, 48.12], [2.31, 17.15, 48.12], [0.3, 1.26, 47.43], [0.3, 17.96, 47.42], [0.3, 14.84, 45.96], [2.31, 20.07, 46.12], [2.32, 12.74, 44.66], [2.31, 16.95, 44.66], [0.3, 1.47, 43.99], [0.31, 17.71, 43.92], [0.29, 20.06, 43.41], [2.27, 16.09, 42.57], [2.28, 13.57, 42.56], [2.34, 18.74, 42.67], [2.31, 0.43, 42.75], [0.27, 14.84, 42.05], [0.27, 12.78, 41.12], [0.27, 16.91, 41.13], [2.31, 1.44, 40.7], [2.29, 17.83, 40.58], [0.29, 20.12, 40.14], [2.31, 4.39, 65.48], [0.29, 2.13, 65.09], [0.29, 6.64, 65.09], [2.3, 11.68, 64.47], [2.3, 7.54, 64.47], [2.3, 9.61, 63.53], [0.31, 5.71, 63.0], [0.3, 3.06, 63.0], [0.29, 8.36, 63.12], [0.29, 10.87, 63.12], [2.31, 4.38, 62.28], [2.32, 2.04, 61.75], [2.31, 6.72, 61.74], [0.3, 11.72, 61.03], [0.3, 7.5, 61.03], [0.3, 4.38, 59.57], [2.31, 9.61, 59.73], [2.32, 2.28, 58.26], [2.31, 6.49, 58.26], [0.3, 11.92, 57.56], [0.3, 7.3, 57.56], [0.3, 9.61, 57.09], [2.32, 5.63, 56.19], [2.31, 3.13, 56.19], [2.31, 8.36, 56.3], [2.32, 10.86, 56.3], [0.3, 4.38, 55.4], [0.3, 2.08, 54.93], [0.3, 6.69, 54.92], [2.32, 11.72, 54.23], [2.31, 7.5, 54.22], [2.32, 4.38, 52.76], [0.3, 9.61, 52.92], [0.3, 2.28, 51.46], [0.3, 6.49, 51.46], [2.32, 11.92, 50.76], [2.31, 7.3, 50.76], [2.31, 9.61, 50.29], [0.31, 5.63, 49.39], [0.3, 3.13, 49.38], [0.3, 8.36, 49.5], [0.31, 10.86, 49.5], [2.31, 4.38, 48.59], [2.32, 2.08, 48.12], [2.31, 6.69, 48.12], [0.3, 11.72, 47.43], [0.3, 7.5, 47.42], [0.3, 4.38, 45.96], [2.31, 9.61, 46.12], [2.32, 2.28, 44.66], [2.31, 6.49, 44.66], [0.3, 11.97, 43.91], [0.3, 7.28, 43.95], [0.29, 9.62, 43.37], [2.32, 5.71, 42.55], [2.31, 3.17, 42.59], [2.3, 8.36, 42.69], [2.32, 10.94, 42.64], [0.3, 4.4, 42.12], [0.3, 2.37, 41.18], [0.31, 6.41, 41.11], [2.29, 11.86, 40.56], [2.32, 7.34, 40.64], [0.28, 9.59, 40.05]], "largest_force_eV_per_A": 0.025}, "notes_on_the_results": {"warnings": ["In the slab of BaCu₄S₃, the elements' potentials have shifted from the bulk's by amounts that differ by 0.29 eV, and their mean places its edges.", "BaCu₄S₃'s bare levels, and so the dipole, are those of its partly filled plane, and may be far from a real surface's. So may the line-up, where the crystals hardly bond.", "In r²SCAN's narrower gaps the two crystals' bands overlap, so charge that passes between them may make the offsets too small.", "The calculated cell of BaCu₄S₃ differs in shape from its measured one by over 5%, so the fit and the strains may not be the real crystal's."]}, "run_times": ["structure search with the learned potential PET-MAD and D3 (224 atoms): 332 s on 16 vCPUs (AMD EPYC).", "r²SCAN+rVV10 potentials and edges of a bulk crystal in our DFT code, 2 runs (8 to 16 atoms): 7 s each on 16 vCPUs (AMD EPYC).", "HSE06 band edges of a bulk crystal in our DFT code, 2 runs (8 to 16 atoms): 10 to 11 s each on 16 vCPUs (AMD EPYC).", "r²SCAN+rVV10 relaxation of a slab in our DFT code (224 atoms): 1,169 s on 60 vCPUs (Intel Xeon).", "r²SCAN+rVV10 single point of a slab in our DFT code (224 atoms): 652 s on 60 vCPUs (Intel Xeon).", "r²SCAN+rVV10 relaxation of a slab in our DFT code, 2 runs (96 to 128 atoms): 93 to 499 s each on 16 vCPUs (AMD EPYC, Intel Xeon).", "r²SCAN+rVV10 single point of a slab in our DFT code, 2 runs (96 to 128 atoms): 164 to 294 s each on 16 vCPUs (Intel Xeon)."]}